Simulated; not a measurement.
{"formula": "CsMnI3", "space_group": "P6_3/mmc", "property": "Bader charges", "method": {"name": "r²SCAN+U+rVV10 (U = 1.7 eV on Mn), with Bader's analysis of the density", "program": "our DFT code", "known_error": "In our tests on over 100 crystals, our DFT code's and VASP's mean charges of an element differed by 0.01 e in the median, and by about 0.3 e at most, in perchlorates, where our DFT code's match a calculation with all the electrons."}, "notes": ["A Bader charge is not an oxidation state: in a salt it's usually smaller, and in an alloy it also counts how the atoms share the space.", "Our own script averages the atoms' charges, and gives any maximum of the density on a bond between two like atoms of a non-metal or metalloid to those atoms.", "The values leave out spin–orbit coupling.", "The remaining notes are on the crystal's structure and ground state.", "In our tests on five chlorides and bromides, the gap in r²SCAN with a U was up to 1.5 eV too narrow.", "With spin–orbit coupling a gap in r²SCAN+U+rVV10 is usually too narrow, so it needn't be nearer the real one than the gap without.", "r²SCAN+U+rVV10 can choose the wrong magnetic order, or give one to a crystal that really has none."], "caution": "The crystal's structure or ground state is in some doubt; see the notes after the results.", "structure": {"cell": {"a": 8.157, "c": 6.883}, "sites": [["Cs", "2c", "1/3", "2/3", 0.25], ["Mn", "2a", 0, 0, 0], ["I", "6h", 0.8341, 0.6682, 0.25]], "relaxed_in": "r²SCAN+U+rVV10 (U = 1.7 eV on Mn)", "starting_structure": "a measured one from the Crystallography Open Database"}, "values": {"mean_charges_e": {"Cs": 0.85, "Mn": 1.21, "I": -0.69}, "mean_basin_volumes_Å3": {"Cs": 41.0, "Mn": 13.2, "I": 48.0}}, "ground_state": {"method": "r²SCAN+U+rVV10", "program": "our DFT code", "energy_above_hull_meV_per_atom": 0, "magnetic_order": "antiferromagnetic"}, "notes_on_the_results": {"notes": ["The remaining notes are on the crystal's structure and ground state.", "The ground state's band edges weren't searched for again with spin–orbit coupling, so its gap with that may be too wide."]}, "run_times": {"this_property": ["Our DFT code, r²SCAN+U+rVV10 single point with Bader charges (20 atoms, 108 k-points, spin-polarised): 89 s on 16 vCPUs (AMD EPYC)."]}}